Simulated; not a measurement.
{"formula": "TiAl3", "space_group": "Pm-3m", "property": "barrier to an atom's migration", "of": {"atom": "Al", "mechanism": "vacancy", "path": "the easiest"}, "method": {"name": "r²SCAN in a supercell, on paths from nudged elastic bands in the learned potential PET-MAD", "program": "The DFT code, with UPET 0.3.1 and ASE 3.30 for the paths", "known_error": "For vacancies in eight pure metals in our tests, plain r²SCAN missed measured barriers by 0.12 eV on average."}, "notes": ["The barrier is the least energy, above the lowest form of one isolated vacancy, at which the hops that were found join into an endless path. The energy to make the vacancy, its binding to other defects, and zero-point motion are left out.", "The supercell has 64 atoms and repeats every 11.2 Å, with the crystal's lattice held. The vacancy is neutral, since the crystal is a metal.", "The potential's own figures and the size corrections come from structures that the learned potential PET-MAD relaxed and DFT didn't. The potential was trained on r²SCAN.", "Each energy has its own size correction, for the strain between the defect and its periodic copies, which the potential finds in a cell of 256 atoms.", "The search follows a limited number of forms and hops, and can miss a lower path.", "Fixed settings of the search for hops, unless a run says otherwise: BFGS relaxes the defect's forms to 0.015 eV/Å or for 150 steps, whichever comes first. Each hop is first relaxed halfway along, in up to 5 of the roomiest ways past the atoms in between. Only hops that may bear on a barrier, and a few more, get a band, by one of those ways. Another way gets one only if its middle lies below that band's top, so a lower way can be missed. A band starts with 5 to 9 images between its ends, and has springs of 1 eV/Å² and the improved tangent. FIRE moves it to 0.3 eV/Å or for 25 steps, and then, with its top image climbing and looser limits for the others, to 0.04 eV/Å or for 80 steps. A band that passes a resting place is split there. A top image that hasn't settled is then moved on its own, by BFGS. A hop is given up if its ends relax to other places, if over 0.12 eV/Å is left on its top image, or if an atom jumps over 2.2 Å between images. In a larger cell BFGS relaxes each form and saddle to 0.01 eV/Å or for 110 steps, with a saddle kept from moving along its band. Any band still running 120 minutes into the search is stopped, and so is any relaxation at 180 minutes.", "Fixed settings of DFT's correction of a hop: it takes up to 10 quasi-Newton steps, which start from the potential's force constants and move no atom over 0.2 Å. They end once the next is predicted to change the energy by under 0.02 eV, or 0.06 after the last that is allowed, and that change is added. A saddle whose first forces reach 0.15 eV/Å (rms) is also tested by a step off it, if any step is left."], "caution": "Some of these results are doubtful; see the notes after them.", "structure": {"cell": {"a": 3.956}, "sites": [["Ti", "1a", 0, 0, 0], ["Al", "3c", 0, 0.5, 0.5]], "relaxed_in": "r²SCAN", "starting_structure": "a calculated one from the Materials Cloud three-dimensional crystals database, as copied in the data set Massive Atomic Diversity"}, "values": {"barrier_eV": 1.04, "path_crosses_the_crystal": "in all three directions", "hops_calculated_in_DFT": [{"between": "two Al sites", "length_Å": 2.8, "direction": "along ⟨110⟩", "saddle_above_the_lowest_form_eV": 1.04}], "neighbours_of_the_moving_atom": {"at_the_limiting_saddle": "2 Al at 2.53 Å and 2 Ti at 2.60 Å", "nearest_other_atom_there": "Al at 3.03 Å", "nearest_Al_there_had_they_not_moved": "2.42 Å", "nearest_Al_when_it_is_on_its_lattice_site": "8 at 2.80 Å"}, "size_correction_in_the_barrier_eV": -0.02, "by_the_learned_potential_alone": {"barrier_eV": 1.03, "energies_along_the_limiting_hop_without_size_correction_eV": [0.0, 0.3, 0.81, 1.05, 0.8, 0.28, 0.0], "limiting_hop_bows_by_Å": 0.0}}, "ground_state": {"method": "r²SCAN", "program": "dft", "energy_above_hull_meV_per_atom": 33, "magnetic_order": "none"}, "notes_on_the_results": {"notes": ["For the vacancy, DFT's energy is that of a structure which the potential relaxed and DFT didn't, since DFT's forces on it were already small. Only hops between Al's own sites were tried, though in an alloy a path through another element's may be lower.", "On the potential's vacancy and saddle, r²SCAN found forces of 0.06 eV/Å (rms). Relaxing the saddle in r²SCAN moved atoms by up to 0.06 Å. That took 1 step for the saddle.", "Of 3 candidate hops, the potential has a finished band for 1. Those with no finished band include one of 3.96 Å along ⟨100⟩, whose roughly relaxed middle lies at 4.08 eV.", "In the supercell the potential has 1.05 eV for the saddle that limits its own easiest path, and on the same structures, with no atom moved, a second potential, PET-OMat, has 1.03 eV.", "The remaining notes are on the crystal's structure and ground state.", "The crystal lies 33 meV per atom above another structure of this formula, in space group I4/mmm."]}, "run_times": {"this_property": ["The learned potential PET-MAD, relaxations and nudged elastic bands for a vacancy's hops, then single points of the smaller cell in PET-OMat (63 atoms, at least 1 path, minima and saddles relaxed again with 255 atoms): 3.4 min on 16 vCPUs (AMD EPYC).", "The learned potential PET-MAD, finite-difference Hessian to precondition DFT's steps, 2 runs (63 atoms): 48 to 49 s each on 4 vCPUs (Intel Xeon).", "r²SCAN single point, 3 runs (63 atoms, 4×4×4 k-mesh): 20 to 37 s each on 16 vCPUs (AMD EPYC), summing to 92 s.", "Together these used 85 vCPU-minutes."]}}